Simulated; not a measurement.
{"formula": "Sr3Y4S8", "space_group": "C2/m", "property": "Bader charges", "method": {"name": "r²SCAN+rVV10, with Bader's analysis of the density", "program": "our DFT code", "known_error": "In our tests on over 100 crystals, our DFT code's and VASP's mean charges of an element differed by 0.01 e in the median, and by about 0.3 e at most, in perchlorates, where our DFT code's match a calculation with all the electrons."}, "notes": ["Sites are numbered by element in the order of the structure's list, and are given only where an element's atoms differ by 0.05 e or more.", "A Bader charge is not an oxidation state: in a salt it's usually smaller, and in an alloy it also counts how the atoms share the space.", "Our own script averages the atoms' charges, and gives any maximum of the density on a bond between two like atoms of a non-metal or metalloid to those atoms.", "Electrons between the atoms, as in an electride, count as an atom's unless the density has a maximum there."], "structure": {"cell": {"a": 11.39, "b": 11.424, "c": 7.996, "beta": 134.26}, "sites": [["Sr", "2a", 0, 0, 0], ["Sr", "4e", 0.25, 0.25, 0], ["Y", "2b", 0, 0.5, 0], ["Y", "2d", 0, 0.5, 0.5], ["Y", "4f", 0.25, 0.25, 0.5], ["S", "4g", 0, 0.2569, 0], ["S", "4h", 0, 0.2582, 0.5], ["S", "4i", 0.2625, 0, 0.5143], ["S", "4i", 0.2716, 0, 0.0242]], "relaxed_in": "r²SCAN+rVV10", "starting_structure": "a calculated one from the Alexandria database"}, "values": {"mean_charges_e": {"Sr": 1.45, "Y": 1.91, "S": -1.5}, "charges_of_unlike_sites_e": {"Y1": 1.93, "Y2": 1.96, "Y3": 1.88, "S1": -1.57, "S2": -1.48, "S3": -1.51, "S4": -1.45}, "mean_basin_volumes_Å3": {"Sr": 17.5, "Y": 15.6, "S": 32.0}}, "ground_state": {"method": "r²SCAN+rVV10", "program": "our DFT code", "energy_above_hull_meV_per_atom": 72, "magnetic_order": "none"}, "run_times": {"this_property": ["Our DFT code, r²SCAN+rVV10 single point with Bader charges (15 atoms, 252 k-points): 23 s on 16 vCPUs (AMD EPYC)."]}}